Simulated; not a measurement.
{"formula": "Pd5Zn2Al", "space_group": "Pbam", "property": "optical response and colour of a metal", "method": {"name": "r²SCAN", "program": "dft", "known_error": "In our tests on 21 metals, its reflectance near 633 nm missed the measured one by 4 percentage points in the median, but by 19 to 28 in copper, TiN and AuAl₂, and in an earlier test by 38 in VN."}, "notes": ["The spectrum is that of independent particles, without local fields or spin–orbit coupling. The free electrons' damping isn't calculated, but taken as 0.1 eV. The transitions between bands are smeared by 0.1 eV, and their lifetimes, which would smooth peaks and dips, are left out.", "A reflectance is a flat surface's at normal incidence, and the colour is that of its mirror reflection in daylight. They and ε are means over polarisations. The film is free-standing and has that mean ε, and the sunlight is AM1.5G. The sphere is far smaller than the wavelength, and a value for a range is a mean over photon energy.", "The lowest plasmon is taken as the first energy at which ε₁ rises through zero with an ε₂ under 2, or under 5 if that zero is sharp."], "structure": {"cell": {"a": 5.364, "b": 10.362, "c": 4.1}, "sites": [["Pd", "2a", 0, 0, 0], ["Pd", "4g", 0.107, 0.2663, 0], ["Pd", "4h", 0.1771, 0.6084, 0.5], ["Zn", "4h", 0.1605, 0.8628, 0.5], ["Al", "2c", 0, 0.5, 0]], "relaxed_in": "r²SCAN", "starting_structure": "a calculated one from the Alexandria database"}, "values": {"unscreened_plasma_energy_of_free_electrons_eV": 4.46, "least_unscreened_plasma_energy_over_polarisations_eV": 4.22, "polarisation_of_plasmon_and_onset": "none, as they are those of the mean ε", "lowest_plasmon_eV": null, "interband_onset_eV": null, "reflectance_percent": {"450 nm": 58, "550 nm": 62, "633 nm": 66, "650 nm": 67}, "permittivity_at_633_nm": {"ε1": -11, "ε2": 17}, "interband_ε2": {"0.5 eV": 59, "0.75 eV": 45, "1 eV": 49, "1.25 eV": 48, "1.5 eV": 33, "2 eV": 17, "3 eV": 9.0, "5 eV": 5.0}, "plasmonic_quality_−ε1/ε2_at_633_nm": 0.61, "colour_CIELAB": {"L*": 83, "a*": 1, "b*": 4, "C*": 4}, "sunlight_absorbed_by_an_opaque_piece_percent": 34, "daylight_through_a_10_nm_film_percent": 27, "width_of_hyperbolic_range_eV": 0.0, "absorption_of_a_small_sphere_in_water_um2_per_um3": {"400 to 700 nm": 20, "700 to 1350 nm": 3.5}, "mean_interband_ε2_from_800_to_2500_nm": 46}, "ground_state": {"method": "r²SCAN", "program": "dft", "energy_above_hull_meV_per_atom": 0, "magnetic_order": "none"}, "notes_on_the_results": {"notes": ["The free electrons' plasma energy is 4.46 eV (4.2 along a, 4.5 along b and 4.6 along c). The mean ε₁ first rises through zero at 5.15 eV, but with an ε₂ of 4.8 that is too damped to count as a plasmon. With such a loss a zero counts only if its width is under a fifth of its energy, and this one's width is 4.89 eV. The mean ε has no plasmon up to 24 eV.", "The mean ε₂ of the transitions between bands is already over 1 at 0.3 eV, the lowest energy that is looked at, so no onset is given.", "At 633 nm, depending on the polarisation, it reflects 66% along a, 70% along b and 61% along c, a contrast of 9 points.", "The absorption of a small sphere of it in water has no strong, clear peak between 0.5 and 5 eV, but rises to 75 μm² per μm³ by 5 eV. The sphere's plasmon needs ε₁ near −3.5 and a small ε₂.", "From 0.79 eV to 1.16 eV, ε₁ is negative for one polarisation and positive for another, and that is the widest of several such stretches. But to count as hyperbolic it has to be larger in size than ε₂ in both, and no such range is 0.05 eV wide. Within that stretch it comes nearest at 1.05 eV, where ε is −10 + 49i along a, −6.5 + 55i along b and 11 + 52i along c."]}, "run_times": {"this_property": ["r²SCAN single point with independent-particle optics (16 atoms, 252 k-points, 126-point k-mesh for the optics, 241 bands, k·p interpolation between the k-points): 4.6 min on 4 vCPUs (AMD EPYC)."]}}